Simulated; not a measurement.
{"formula": "PbZnBP2O9", "space_group": "P-1", "property": "electric field gradients and quadrupole couplings", "method": {"name": "r²SCAN", "program": "dft", "known_error": "In our tests on 74 crystals, none a known magnet or with a U, 83 quadrupole couplings lay typically 10% from the measured ones, but small ones can be far off, and in four salts with nearly degenerate d orbitals Fe's Mössbauer splittings were mostly 1.6 to 3 times too large."}, "notes": ["The gradients are for atoms at rest. Vzz is the tensor's principal value of largest size. A coupling is the size of eQVzz/h, for the isotope's tabulated quadrupole moment Q (Stone, IAEA, INDC(NDS)-0833, 2021). A site's number counts its element's sites in the structure's order.", "Spin–orbit coupling is left out, which can move the gradients at and beside Pb. In our tests it moved some heavy elements' by next to nothing, and Bi's in Bi₂Se₃ by over half.", "We haven't compared a gradient at Pb with measurement, so the known error doesn't cover it.", "The gradients are those of the magnetic state, whose order, uneven filling of the orbitals or slight distortion can give a site a gradient or an asymmetry that the structure's symmetry forbids. Where it makes a site's atoms differ, the largest is given. An NQR line leaves out the hyperfine field of that order, which would split it.", "The remaining notes are on the crystal's structure and ground state.", "Where the moments lie on non-metals, the gap in r²SCAN can be far narrower than a hybrid functional's.", "r²SCAN can choose the wrong magnetic order, or give one to a crystal that really has none."], "caution": "Some of these results are doubtful; see the notes after them.", "values": {"sites": {"Pb": {"Vzz_1e21_V_per_m2": 9.2, "asymmetry": 0.57}, "Zn": {"Vzz_1e21_V_per_m2": -3.01, "asymmetry": 0.94, "isotope": "67Zn", "quadrupole_coupling_size_MHz": 8.88, "highest_NQR_line_MHz": 2.37}, "B": {"Vzz_1e21_V_per_m2": 0.39, "asymmetry": 0.68, "Vzz_axis": "at 76° to its shortest bond (to O)", "isotope": "11B", "quadrupole_coupling_size_MHz": 0.386, "highest_NQR_line_MHz": 0.208}, "P1": {"Vzz_1e21_V_per_m2": 2.53, "asymmetry": 0.38}, "P2": {"Vzz_1e21_V_per_m2": 2.44, "asymmetry": 0.75}, "O1": {"Vzz_1e21_V_per_m2": 8.76, "asymmetry": 0.56, "isotope": "17O", "quadrupole_coupling_size_MHz": 5.42, "highest_NQR_line_MHz": 1.54}, "O2": {"Vzz_1e21_V_per_m2": 8.69, "asymmetry": 0.43, "isotope": "17O", "quadrupole_coupling_size_MHz": 5.38, "highest_NQR_line_MHz": 1.56}, "O3": {"Vzz_1e21_V_per_m2": 21.0, "asymmetry": 0.68, "isotope": "17O", "quadrupole_coupling_size_MHz": 13.0, "highest_NQR_line_MHz": 3.63}, "O4": {"Vzz_1e21_V_per_m2": 11.8, "asymmetry": 0.34, "isotope": "17O", "quadrupole_coupling_size_MHz": 7.28, "highest_NQR_line_MHz": 2.14}, "O5": {"Vzz_1e21_V_per_m2": 8.36, "asymmetry": 0.37, "isotope": "17O", "quadrupole_coupling_size_MHz": 5.17, "highest_NQR_line_MHz": 1.51}, "O6": {"Vzz_1e21_V_per_m2": 12.2, "asymmetry": 0.33, "isotope": "17O", "quadrupole_coupling_size_MHz": 7.57, "highest_NQR_line_MHz": 2.23}, "O7": {"Vzz_1e21_V_per_m2": 8.93, "asymmetry": 0.58, "isotope": "17O", "quadrupole_coupling_size_MHz": 5.53, "highest_NQR_line_MHz": 1.57}, "O8": {"Vzz_1e21_V_per_m2": 11.2, "asymmetry": 0.32, "isotope": "17O", "quadrupole_coupling_size_MHz": 6.93, "highest_NQR_line_MHz": 2.04}, "O9": {"Vzz_1e21_V_per_m2": 8.01, "asymmetry": 0.08, "isotope": "17O", "quadrupole_coupling_size_MHz": 4.96, "highest_NQR_line_MHz": 1.48}}}, "structure": {"cell": {"a": 5.245, "b": 8, "c": 8.216, "alpha": 89.66, "beta": 78.99, "gamma": 88.76}, "sites": [["Pb", "2i", 0.2451, 0.3101, 0.0861], ["Zn", "2i", 0.2204, 0.8149, 0.1962], ["B", "2i", 0.3741, 0.7403, 0.5448], ["P", "2i", 0.2717, 0.9385, 0.8156], ["P", "2i", 0.293, 0.4325, 0.7031], ["O", "2i", 0.0143, 0.0323, 0.1932], ["O", "2i", 0.0423, 0.3699, 0.8092], ["O", "2i", 0.1988, 0.8074, 0.4421], ["O", "2i", 0.2202, 0.6111, 0.6451], ["O", "2i", 0.2913, 0.7938, 0.9388], ["O", "2i", 0.3765, 0.3266, 0.5447], ["O", "2i", 0.4017, 0.0964, 0.8574], ["O", "2i", 0.4361, 0.8768, 0.6453], ["O", "2i", 0.4954, 0.5618, 0.1926]], "relaxed_in": "r²SCAN", "starting_structure": "a calculated one from the Materials Project"}, "ground_state": {"method": "r²SCAN", "program": "dft", "energy_above_hull_meV_per_atom": 90, "magnetic_order": "ferromagnetic", "kind_of_order_is_decided_in_this_method": false}, "notes_on_the_results": {"notes": ["By Löwdin's projections, B's p orbital along the axis of Vzz holds 0.57 electrons, and the two across it 0.58 each on average. These counts move charge from anions to cations, so they compare only between sites with like neighbours, and to about 0.03 electron. In our tests an imbalance of under 0.2 electron followed the gradient poorly.", "Where the asymmetry is near 1, Vzz's sign and axis say little.", "The remaining notes are on the crystal's structure and ground state.", "The magnetic order is undecided, since the lowest states are too close to rank with confidence.", "The gap depends on the order: in r²SCAN and on the same k-points, another state, with opposed spins and no net moment, has a gap that is 0.07 eV wider."]}, "run_times": {"this_property": ["r²SCAN single point with electric field gradients (28 atoms, 128 k-points, spin-polarised): 59 s on 16 vCPUs (AMD EPYC).", "r²SCAN single point (28 atoms, 128 k-points, spin-polarised): 67 s on 16 vCPUs (AMD EPYC).", "Together these used 34 vCPU-minutes."]}}